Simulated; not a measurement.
{"formula": "ZnNiO2", "space_group": "R-3m", "property": "band gap", "method": {"name": "HSE06, without phonons or spin–orbit coupling", "program": "dft", "known_error": "In our tests on 44 magnetic insulators of 3d metals, HSE06 missed the measured gap, mostly an edge of absorption, by 0.7 eV on average, and was usually too wide."}, "notes": ["Whether the gap is direct is judged in the zone of the magnetic cell, which is twice as large as the crystal's primitive cell and folds its bands.", "Excitations within a partly filled d shell can absorb light far below this gap.", "The remaining notes are on the crystal's structure and ground state.", "r²SCAN+U can choose the wrong magnetic order, or give one to a crystal that really has none."], "values": {"band_gap_eV": 3.32, "gap_type": "indirect", "least_direct_gap_eV": 3.37, "sizes_of_the_largest_moments_within_atomic_spheres_μB": {"Ni": 1.7, "O": 0.11}}, "structure": {"cell": {"a": 2.991, "c": 14.633}, "sites": [["Zn", "3a", 0, 0, 0], ["Ni", "3b", 0, 0, 0.5], ["O", "6c", 0, 0, 0.2488]], "relaxed_in": "r²SCAN+U (U = 2.4 eV on Ni)", "starting_structure": "a calculated one from the Alexandria database"}, "ground_state": {"method": "r²SCAN+U", "program": "dft", "energy_above_hull_meV_per_atom": 61, "band_gap_eV": 2.27, "magnetic_order": "antiferromagnetic"}, "run_times": {"this_property": ["HSE06 single point with band energies (8 atoms, 98 k-points, bands at 2 k-points, spin-polarised): 14 s on 16 vCPUs (AMD EPYC)."]}}